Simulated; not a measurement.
{"property": "hyperfine couplings of a paramagnetic defect, as ESR and ENDOR would see them", "host": "α-Al₂O₃", "formula": "Al2O3", "defect": "an interstitial Fe", "symbol": "Fe_i", "charge": 0, "spin_S": "1", "method": "Every coupling is calculated by DFT, and not measured, in the plane-wave PAW program VASP 6.6.1 (a patched build), with the tensors as in Szász, Hornos, Marsman and Gali (Phys. Rev. B 88, 075202). Each is under its method's name: the screened hybrid HSE06; DD-PBE0, an unscreened hybrid with a share of 1/ε∞ = 0.322 of exact exchange (with ε∞ from r²SCAN in our DFT code); the meta-GGA r²SCAN; or the GGA PBEsol. With less exact exchange a trapped carrier tends to spread further. The cell has 190 sites, on r²SCAN's lattice from our DFT code, with the Γ point alone, a cutoff of 400 eV and the PAW files Al_GW, Fe_pv and O. The starting structure and the spin came from an earlier search over sites, shapes and spins, in r²SCAN and HSE06 in our DFT code. HSE06 relaxed it at that spin, aiming at forces under 0.05 eV/Å. Each method was then made self-consistent at that one structure and spin, from HSE06's orbitals. The contact term includes VASP's perturbative term for the core's polarisation at Fe and O, which VASP finds with a GGA's potential in every method. It leaves out the frozen core's polarisation at Al. No zero-field splitting is given, since this method can't give one for spins on heavier atoms or on separate anions. The calculation is scalar-relativistic, with no spin–orbit coupling, and so has no g shift and no orbital term. It has no vibrations either. Nuclear spins, moments and abundances are from EasySpin's table, after Stone (IAEA INDC(NDS)-0658 and 0650).", "lab_check": "For transition-metal guests' own nuclei, the method missed its check against 28 measured couplings: HSE06's median error in a coupling's size was 39%, with 8 within 30%. DD-PBE0's was 39%, r²SCAN's 51% and PBEsol's 48%. Even the 16 d³ and d⁵ ions of V to Fe, which have little orbital moment, were all too small in size in HSE06, by 30 to 57%. The 5 d⁷ and d⁸ ions of Co, Ni and Cu, whose orbital term is left out, were all too large, by 15 to 216%. For nuclei other than transition-metal guests' own, the method passed its check against 73 measured couplings of 45 centres: HSE06's median error in a coupling's size was 7%, with 65 within 30%. DD-PBE0's was 7%, r²SCAN's 10% and PBEsol's 19%. HSE06's median error in 16 measured quadrupole couplings' sizes was 8%, and 58 of 71 centres had the point group of their source's model. Signs weren't checked, and many of the measured values were read from abstracts or from others' tables. Another 8 measured centres have no finished calculation.", "known_error": "In tests in HSE06 on a few centres, the largest coupling of the atom with the most spin changed by up to 7% in a cell twice as large (5 centres, in SiC, AlN, Si₃N₄ and HfO₂), by up to 3% with a higher cutoff and finer grids (9 centres), and by under 1% when relaxed further (10). In the first two of those tests, weaker couplings changed by up to 11% and 6%. All of those were at the Γ point. For five more centres in smaller cells of InGaZnO₄, In₂O₃ and ZnO, three of them at a mean-value point, the higher cutoff and finer grids changed none by over 4%. In narrower gaps the spin reaches further, and the errors are larger: for Se⁺ in Si, in PBEsol, 512 sites on a mesh changed the nearest Si's coupling by about 20%, and a weaker one by over a factor of two. Each PAW file was tested on a few small radicals or free ions, against all-electron X2C in PySCF in the same functional, with the coupling's operator by our own code. Each isotope below has VASP's error in a for the worst test with s-like spin, and for the worst with pure p or d spin, whose a comes from polarisation alone, where there was such a test. Those errors are percentages of the all-electron HSE06 value, and a positive one lies on the side away from zero. With p or d spin, much of r²SCAN's and PBEsol's difference from HSE06 in a is this error in the core's treatment, so b and the atoms' spins compare the functionals more fairly. The field gradients weren't tested in that way. Quadrupole couplings of B, Zn, Ga, Ge and In may be somewhat off. Searching 47 defects again, with three times the random moves, found a state that was over 0.1 eV lower at 5 of their 154 stable charges (3%), all in oxides.", "definitions": "Couplings are for H = S·A·I, with the state's whole spin S, and include the sign of the isotope's magnetic moment. The isotropic part a is the contact term. The axial part b is half of the dipolar principal value of largest size, so an axial tensor has a + 2b along its axis and a − b across it. At g = 2, 28.0 MHz splits a line by 1 mT. Vzz is the electric field gradient's principal value of largest size, and η is |Vxx − Vyy|/|Vzz|. In the methods other than HSE06, b and Vzz are from the principal values whose axes lie nearest to HSE06's. An atom's spin is the net spin, in electrons, of all the space that is nearer to it than to any other atom, so a vacancy's is shared among its neighbours. The parts by angular momentum are those within its PAW sphere, which misses much of a diffuse orbital and can take in some of a neighbour's. Places are in Å from the defect's middle. They and the axes are in the Cartesian frame of the primitive cell below. A small v is a vacancy.", "notes": ["Spin lies in the d shell of Fe. Except in high-spin d⁵ and octahedral d³, the missing orbital term can change its couplings by up to a factor of three, or even their sign.", "The quadrupole coupling of Al may be somewhat too small, through its PAW file."], "structure_in_HSE06": {"in_words": "One Fe lies between the sites, with 2 Al at 2.13 Å and 6 O at 2.13 Å.", "atoms_as_element_x_y_z_spin": ["Fe 0.00 0.00 0.00 1.96", "Al 0.00 0.00 -2.13 -0.03", "O -0.99 -1.50 -1.13 0.02", "Al 0.00 0.00 2.13 -0.03", "O -1.80 0.10 1.14 0.02", "O -0.81 1.61 -1.13 0.02", "O 1.80 -0.10 -1.13 0.02", "O 0.81 -1.61 1.14 0.02", "O 0.99 1.50 1.14 0.02"]}, "spin_on_all_atoms_by_element": {"HSE06": {"Al": -0.07, "Fe": 1.96, "O": 0.11}, "DD-PBE0": {"Al": -0.08, "Fe": 1.98, "O": 0.1}, "r²SCAN": {"Al": -0.06, "Fe": 1.92, "O": 0.14}, "PBEsol": {"Al": -0.05, "Fe": 1.88, "O": 0.17}}, "isotopes": {"⁵⁷Fe": {"I": "1/2", "γ/2π_MHz/T": 1.379, "natural_abundance_percent": 2.119, "tests_on_radicals": {"with pure d spin": {"all_electron_a_in_HSE06_MHz": -40.0, "VASP's_error_percent": {"HSE06": -3, "r²SCAN": 23, "PBEsol": 2}}}}, "²⁷Al": {"I": "5/2", "γ/2π_MHz/T": 11.103, "Q_barn": 0.1466, "natural_abundance_percent": 100.0, "tests_on_radicals": {"with s-like spin": {"all_electron_a_in_HSE06_MHz": 640, "VASP's_error_percent": {"HSE06": -1, "r²SCAN": -5, "PBEsol": 0}}, "with pure p spin": {"all_electron_a_in_HSE06_MHz": -118, "VASP's_error_percent": {"HSE06": 4, "r²SCAN": 11, "PBEsol": -4}}, "VASP's_error_in_b_in_HSE06_percent": 0}}, "¹⁷O": {"I": "5/2", "γ/2π_MHz/T": -5.774, "Q_barn": -0.0256, "natural_abundance_percent": 0.038, "tests_on_radicals": {"with s-like spin": {"all_electron_a_in_HSE06_MHz": -275, "VASP's_error_percent": {"HSE06": 3, "r²SCAN": 15, "PBEsol": 6}}, "with pure p spin": {"all_electron_a_in_HSE06_MHz": -58.8, "VASP's_error_percent": {"HSE06": 5, "r²SCAN": 69, "PBEsol": 19}}, "VASP's_error_in_b_in_HSE06_percent": 2}}}, "about_the_shells": "No symmetry was imposed on the runs. The approximate point group has those of the crystal's operations that keep the nearby atoms within 0.07 Å (0.2 Å in a flexible network, if its bonds match), and the main spins and their couplings within 15%, in HSE06 or on a mesh if one was run. Spins and tensors are averaged over it, since the supercell and its k-point often have less symmetry than the defect. Where they split like nuclei by more than that, the group found is too low. A shell is the nuclei of one element that lie about as far from the defect's middle and whose principal values match within about 5% of the largest, by symmetry or by chance. Its values are their mean, and its place, neighbours and axis are those of one of them. Only the defect's own atoms, those with the most spin and the most strongly coupled are given, and none that lies nearly as close to the defect's image in the next cell. The values are for one frozen structure, whose spin can be gathered on fewer atoms than ESR finds. A real centre that hops or tunnels between like distortions shows their average, and one on another of the host's sites may differ.", "approximate_point_group": "S6", "shells": [{"nucleus": "⁵⁷Fe", "count": 1, "role": "the defect's own and the one with the most spin in HSE06", "place_Å": "0.00 0.00 0.00", "neighbours": "2 Al at 2.13 Å and 6 O at 2.13 Å", "spin_on_each_atom": {"HSE06": 1.961, "DD-PBE0": 1.978, "r²SCAN": 1.918, "PBEsol": 1.881}, "spin_in_its_sphere_in_HSE06": {"s": -0.002, "p": 0.005, "d": 1.97}, "isotropic_a_MHz": {"HSE06": -31.9, "DD-PBE0": -33.7, "r²SCAN": -28.0, "PBEsol": -26.0}, "core's_part_of_a_in_HSE06_MHz": -30.7, "axial_b_MHz": {"HSE06": -3.8, "DD-PBE0": -3.75, "r²SCAN": -3.38, "PBEsol": -3.85}, "principal_values_in_HSE06_MHz": [-39.5, -28.1, -28.1], "axis_of_b_in_HSE06": "0.00 0.00 1.00"}, {"nucleus": "²⁷Al", "count": 2, "place_Å": "0.00 0.00 2.13", "from_the_nearest_atom_with_the_most_spin_Å": 2.13, "neighbours": "6 O at 1.87 to 2.05 Å and 1 Fe at 2.13 Å", "spin_on_each_atom": {"HSE06": -0.03, "DD-PBE0": -0.032, "r²SCAN": -0.026, "PBEsol": -0.022}, "spin_in_its_sphere_in_HSE06": {"s": -0.013, "p": -0.011, "d": -0.004}, "isotropic_a_MHz": {"HSE06": -63.0, "DD-PBE0": -66.9, "r²SCAN": -53.5, "PBEsol": -50.2}, "axial_b_MHz": {"HSE06": 0.32, "DD-PBE0": 0.17, "r²SCAN": 0.48, "PBEsol": 0.79}, "principal_values_in_HSE06_MHz": [-63.3, -63.3, -62.4], "axis_of_b_in_HSE06": "0.00 0.00 1.00", "quadrupole_coupling_eQVzz/h_MHz": {"HSE06": -10.8, "DD-PBE0": -10.8, "r²SCAN": -10.9, "PBEsol": -10.7}, "η_in_HSE06": 0.0}, {"nucleus": "¹⁷O", "count": 6, "place_Å": "-1.80 0.10 1.14", "from_the_nearest_atom_with_the_most_spin_Å": 2.13, "neighbours": "4 Al at 1.85 to 2.05 Å and 1 Fe at 2.13 Å", "spin_on_each_atom": {"HSE06": 0.019, "DD-PBE0": 0.018, "r²SCAN": 0.023, "PBEsol": 0.027}, "spin_in_its_sphere_in_HSE06": {"s": 0.004, "p": 0.014}, "isotropic_a_MHz": {"HSE06": -17.7, "DD-PBE0": -17.1, "r²SCAN": -19.8, "PBEsol": -20.9}, "core's_part_of_a_in_HSE06_MHz": 1.07, "axial_b_MHz": {"HSE06": -3.1, "DD-PBE0": -3.09, "r²SCAN": -3.19, "PBEsol": -3.38}, "principal_values_in_HSE06_MHz": [-23.9, -14.8, -14.4], "axis_of_b_in_HSE06": "0.83 -0.02 -0.56", "quadrupole_coupling_eQVzz/h_MHz": {"HSE06": 1.39, "DD-PBE0": 1.4, "r²SCAN": 1.34, "PBEsol": 1.31}, "η_in_HSE06": 0.91}, {"nucleus": "²⁷Al", "count": 6, "place_Å": "0.01 -2.78 2.41", "from_the_nearest_atom_with_the_most_spin_Å": 3.68, "neighbours": "6 O at 1.84 to 1.98 Å", "spin_on_each_atom": {"HSE06": 0.001, "DD-PBE0": 0.001, "r²SCAN": 0.002, "PBEsol": 0.002}, "spin_in_its_sphere_in_HSE06": {"p": 0.001}, "isotropic_a_MHz": {"HSE06": 1.64, "DD-PBE0": 1.38, "r²SCAN": 2.33, "PBEsol": 3.09}, "axial_b_MHz": {"HSE06": 0.45, "DD-PBE0": 0.44, "r²SCAN": 0.45, "PBEsol": 0.47}, "principal_values_in_HSE06_MHz": [2.53, 1.32, 1.08], "axis_of_b_in_HSE06": "0.22 0.71 -0.67", "quadrupole_coupling_eQVzz/h_MHz": {"HSE06": -3.37, "DD-PBE0": -3.41, "r²SCAN": -3.23, "PBEsol": -3.21}, "η_in_HSE06": 0.67}, {"nucleus": "²⁷Al", "count": 6, "place_Å": "-2.40 -1.40 0.24", "from_the_nearest_atom_with_the_most_spin_Å": 2.79, "neighbours": "6 O at 1.85 to 1.98 Å", "spin_on_each_atom": {"HSE06": -0.003, "DD-PBE0": -0.004, "r²SCAN": -0.003, "PBEsol": -0.003}, "spin_in_its_sphere_in_HSE06": {"p": -0.001, "d": -0.001}, "isotropic_a_MHz": {"HSE06": -1.13, "DD-PBE0": -1.09, "r²SCAN": -1.18, "PBEsol": -1.3}, "axial_b_MHz": {"HSE06": 0.86, "DD-PBE0": 0.87, "r²SCAN": 0.86, "PBEsol": 0.84}, "principal_values_in_HSE06_MHz": [-2.0, -1.98, 0.6], "axis_of_b_in_HSE06": "0.85 0.53 -0.08", "quadrupole_coupling_eQVzz/h_MHz": {"HSE06": 1.84, "DD-PBE0": 1.86, "r²SCAN": 1.76, "PBEsol": 1.75}, "η_in_HSE06": 0.79}, {"nucleus": "¹⁷O", "count": 6, "place_Å": "-3.32 0.00 3.27", "from_the_nearest_atom_with_the_most_spin_Å": 4.65, "neighbours": "4 Al at 1.86 to 1.98 Å", "spin_on_each_atom": {"HSE06": 0.001, "DD-PBE0": 0.001, "r²SCAN": 0.001, "PBEsol": 0.002}, "isotropic_a_MHz": {"HSE06": -0.88, "DD-PBE0": -0.79, "r²SCAN": -1.16, "PBEsol": -1.45}, "core's_part_of_a_in_HSE06_MHz": 0.03, "axial_b_MHz": {"HSE06": -0.16, "DD-PBE0": -0.16, "r²SCAN": -0.17, "PBEsol": -0.18}, "principal_values_in_HSE06_MHz": [-1.19, -0.72, -0.71], "axis_of_b_in_HSE06": "-0.63 -0.03 0.77", "quadrupole_coupling_eQVzz/h_MHz": {"HSE06": 2.36, "DD-PBE0": 2.36, "r²SCAN": 2.25, "PBEsol": 2.21}, "η_in_HSE06": 0.56}], "agreement_between_methods": {"about": "Each is against HSE06. The overlap is 1 − Σ|s − s′|/Σ(|s| + |s′|) over all atoms, and is 1 where their spins are the same. The counts and the mean are over the shells above that have a principal value of 5 MHz or more in HSE06, and the mean is of the changes' sizes, in the principal value whose axis lies nearest to that of HSE06's largest.", "DD-PBE0": {"overlap_of_the_atoms'_spins": 0.99, "shells_with_the_same_sign_of_a": "3 of 3", "same_strongest_shell": true, "mean_change_in_the_largest_principal_value_percent": 4}, "r²SCAN": {"overlap_of_the_atoms'_spins": 0.98, "shells_with_the_same_sign_of_a": "3 of 3", "same_strongest_shell": true, "mean_change_in_the_largest_principal_value_percent": 12}, "PBEsol": {"overlap_of_the_atoms'_spins": 0.96, "shells_with_the_same_sign_of_a": "3 of 3", "same_strongest_shell": true, "mean_change_in_the_largest_principal_value_percent": 17}}, "host_crystal": {"space_group": "R-3c", "primitive_cell_Å": ["-4.7596 0.0000 0.0000", "2.3798 -4.1219 0.0000", "-2.3798 1.3740 4.3321"], "supercell_matrix": [[-2, -3, -1], [0, 2, -1], [3, 0, -1]], "nearest_image_Å": 12.7}, "run_times": ["a rough start in PBEsol or PBEsol+U, an HSE06 relaxation, and the couplings in HSE06 and then in the three other methods, in VASP (191 atoms): 3,046 s on 16 vCPUs (AMD EPYC)."]}